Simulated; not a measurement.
{"material": "amorphous Ta₄₃Zr₃₅La₂₂ oxide", "nominal_atomic_percent": {"La": 7.09, "O": 67.79, "Ta": 13.85, "Zr": 11.27}, "how_its_cells_were_made": "The learned potential PET-MAD-S 1.6 cooled 6 melts of about 99 atoms (starting temperature 4100 to 4500 K) at 90 to 99 K/ps, with its pressure corrected to DFT's, to 45% of their starting temperature, and then to 300 K in a few ps. VASP, in r²SCAN+rVV10 without spin, then relaxed each glass's atoms and volume at 0 K. Springs kept the hot anions from pairing. So fast a quench leaves more disorder than a real glass has, and the composition may really crystallise or unmix.", "cell": "Number 6 of 6. One cell's values scatter about the glass's.", "atoms_in_the_cell": {"La": 7, "O": 65, "Ta": 13, "Zr": 11}, "structure": {"method": "A learned potential's quench, last relaxed in r²SCAN+rVV10 by our DFT code.", "cubic_cell_side_angstrom": 10.98, "positions_angstrom": {"La": [[6.68, 0.75, 5.62], [2.73, 5.8, 3.32], [5.7, 5.68, 5.95], [2.25, 2.62, 0.91], [0.9, 3.65, 8.38], [1.04, 6.9, 0.14], [7.46, 6.66, 2.61]], "O": [[0.52, 4.96, 2.02], [7.59, 8.64, 1.17], [3.88, 3.81, 2.25], [6.25, 5.48, 0.9], [10.34, 9.21, 7.31], [9.54, 6.35, 0.6], [9.99, 2.06, 9.4], [4.68, 1.68, 7.44], [8.65, 0.35, 1.28], [7.81, 0.83, 3.56], [0.72, 4.62, 4.72], [4.25, 7.07, 4.42], [2.86, 9.3, 0.21], [8.22, 2.99, 0.25], [3.9, 10.2, 8.92], [9.43, 4.59, 9.18], [3.3, 0.56, 1.75], [8.08, 7.92, 7.37], [8.32, 9.98, 5.92], [5.0, 7.91, 1.3], [1.14, 0.45, 10.71], [7.57, 6.77, 9.7], [1.27, 8.57, 9.28], [0.83, 10.45, 2.63], [6.62, 2.96, 9.09], [4.2, 1.64, 4.4], [6.05, 5.03, 3.63], [1.45, 5.93, 8.49], [3.54, 9.42, 3.17], [1.22, 7.56, 2.51], [1.63, 2.26, 3.37], [6.17, 9.7, 3.89], [10.46, 2.33, 1.21], [5.89, 10.6, 1.35], [6.49, 2.7, 2.2], [3.82, 4.29, 4.85], [7.33, 7.15, 4.9], [2.73, 2.6, 9.37], [4.21, 4.15, 7.42], [10.11, 6.52, 6.73], [5.97, 3.05, 5.37], [8.13, 0.86, 7.66], [3.14, 6.06, 0.73], [0.59, 0.56, 5.04], [4.85, 4.71, 9.95], [4.79, 2.27, 10.82], [10.1, 7.25, 9.22], [4.79, 7.62, 9.52], [5.4, 10.09, 6.58], [4.84, 7.74, 6.86], [0.77, 4.28, 10.62], [9.36, 10.07, 9.67], [9.73, 2.99, 3.94], [10.94, 8.82, 4.75], [10.44, 8.81, 0.88], [9.69, 6.6, 3.81], [1.42, 10.97, 7.97], [6.91, 9.56, 8.87], [2.9, 10.25, 5.36], [1.79, 8.09, 6.6], [2.03, 2.61, 6.38], [10.1, 2.93, 6.79], [7.71, 4.84, 7.3], [8.87, 9.05, 3.28], [8.79, 4.45, 2.24]], "Ta": [[10.91, 8.88, 2.8], [4.81, 6.44, 0.01], [0.55, 7.35, 7.76], [4.19, 9.73, 1.47], [8.55, 9.95, 7.85], [5.24, 3.38, 3.48], [10.34, 4.9, 3.44], [2.08, 10.22, 9.55], [4.56, 2.92, 8.96], [3.87, 2.76, 6.05], [7.43, 10.2, 2.47], [8.6, 6.22, 8.25], [5.21, 9.03, 8.21]], "Zr": [[4.52, 8.94, 5.02], [10.12, 0.73, 10.83], [9.02, 8.07, 5.41], [1.05, 9.99, 6.21], [6.28, 3.52, 0.21], [8.85, 8.17, 10.71], [2.42, 0.43, 3.61], [0.36, 2.52, 5.11], [9.87, 4.33, 0.29], [8.62, 2.26, 2.3], [8.54, 2.9, 8.18]]}}, "density": {"method": "The volume that VASP's r²SCAN+rVV10 gave after the learned potential's quench.", "known_error": "It was 4% from the measured density (root mean square) in 45 oxide glasses and dense films.", "g_per_cm3": 6.73}, "thermal_conductivity": {"method": "Calculated by the harmonic theory of Allen and Feldman, in r²SCAN+rVV10 without spin, by our plane-wave PAW DFT code. That relaxed the cell's atoms again at its volume, to 0.003 eV/Å, and found its force constants by perturbation theory, at 500 eV and Γ. They were interpolated to 4×4×4 wavevectors, with the long-ranged forces of the Born charges. A mode's diffusivity sums its couplings to the others by the heat flux, and we gave that sum's delta function a Gaussian's standard deviation of 1.1 meV, which is four spacings of the lower half of the modes. The modes have Bose–Einstein statistics, and the structure is frozen at every temperature. Anharmonicity, the long free paths of sound waves, any electrons' heat and a film's interfaces are left out.", "known_error": "It usually reads low, and it failed its check on films. For about 55 bulk oxide glasses at room temperature, it gave a median 0.8 of the measured value, and 0.65 to 1.1 for eight in ten. About a quarter of those were measured as diffusivities, which we multiplied by our own heat capacities. For 19 oxide and nitride films the median was 0.8 too, but that range was 0.5 to 1.6, and it predicted the changes between one laboratory's films no better than assuming none. In–Zn and In–Ga–Zn oxides read 0.45 to 0.75, and no oxide of Hf or Zr could be checked. Other temperatures are nearly unchecked, and the cold values can be much lower still, as Si₃N₄'s was at 100 K.", "at_300_k_w_per_m_k": 0.765, "along_x_y_and_z_at_300_k_w_per_m_k": [0.693, 0.74, 0.863], "by_temperature_w_per_m_k": {"100 K": 0.383, "150 K": 0.531, "200 K": 0.636, "250 K": 0.712, "300 K": 0.765, "400 K": 0.831, "500 K": 0.868, "600 K": 0.891}}, "dielectric_response": {"method": "Perturbation theory in r²SCAN+rVV10 by our DFT code, on a shifted 2×2×2 mesh, with the ions' part from the harmonic modes at Γ. One soft mode can dominate that part in a cell.", "known_error": "These weren't themselves checked against measurements. In 356 oxide cells both constants were a median 2% above those of a method in VASP, whose static constant erred by about 25% against measured oxides. That one was 1.6 to 1.8 times too high for five of nine films with much La or Zr, and only 0.4 to 0.6 of the four highest measured constants, those of Nb₂O₅, SrTa₂O₆, LaLuO₃ and a bismuth borate.", "electronic_dielectric_constant": 4.36, "static_dielectric_constant": 22.2, "mean_born_charges_e": {"La": 4.4, "O": -2.52, "Ta": 5.79, "Zr": 5.24}}, "run_times": ["r²SCAN+rVV10 relaxation, perturbation theory with a field and Allen–Feldman sums in our DFT code (96 atoms): 723 s on 16 vCPUs (AMD EPYC)."]}